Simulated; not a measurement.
{"formula": "MgHg2S3", "space_group": "Cmc2_1", "property": "spin–orbit splittings at the band edges", "method": {"name": "r²SCAN with spin–orbit coupling", "program": "dft", "known_error": "In our tests on 11 semiconductors with no atom heavier than tellurium, r²SCAN's split-off energies were typically 5% under the measured ones (in Carrier and Wei, arXiv:cond-mat/0403409), while its gaps are usually too narrow, and its spin splittings have had only one test against measurement (Sakano et al., arXiv:1205.3005)."}, "notes": ["The bands, and so the gap, were made self-consistent with spin–orbit coupling, with no atom moved.", "The remaining notes are on the crystal's structure and ground state.", "Without spin–orbit coupling, a narrow gap in r²SCAN+rVV10 of a compound of Sb, Te, Hg or Tl can be too wide as well as too narrow."], "structure": {"cell": {"a": 12.297, "b": 7.113, "c": 6.719}, "sites": [["Mg", "4a", 0, 0.1656, 0], ["Hg", "8b", 0.1652, 0.3282, 0.4989], ["S", "4a", 0, 0.1514, 0.3625], ["S", "8b", 0.1608, 0.3306, 0.8799]], "relaxed_in": "r²SCAN+rVV10", "starting_structure": "a calculated one from the Alexandria database"}, "values": {"r²SCAN_gap_without_the_coupling_eV": 1.18, "r²SCAN_gap_with_the_coupling_eV": 1.15, "valence_top_at": "Γ", "conduction_bottom_at": "Γ", "valence_spin_splitting_meV": 0, "valence_spin_splitting_coefficient_α_eV_Å": 0.05, "conduction_spin_splitting_meV": 0, "conduction_spin_splitting_coefficient_α_eV_Å": 0.05}, "ground_state": {"method": "r²SCAN+rVV10", "program": "dft", "energy_above_hull_meV_per_atom": 53, "magnetic_order": "none"}, "notes_on_the_results": {"notes": ["Without the coupling, the valence edge at Γ has three levels within 87 meV. With it, the second pair of levels there lies 41 meV lower than the first, and the third 111 meV lower. The closest fit to one threefold level has a split-off energy of 51 meV, with the reverse of the coupling's sign in p orbitals. That doesn't count as a value, since unrelated levels can fit an energy so far under their spread by chance.", "Without the coupling, the conduction edge isn't a threefold level that lies clear of the other bands, so it gets no split-off energy.", "Spins at the valence edge: the band's two branches lie within 1 meV of each other. Near Γ they part by 2αk, with a linear coefficient α of 0.05 eV Å along [1 0 0] and next to nothing across it. The spins keep mostly to one axis, along [0 1 0]. Their component along it makes up 100% of their squared length, with each direction of k weighted by its splitting squared. By the same measure, Rashba's pattern makes up 43%.", "Spins at the conduction edge: the band's two branches lie within 1 meV of each other. Near Γ they part by 2αk, with a linear coefficient α of 0.05 eV Å across [0 0 1] and next to nothing along it. The spins circle round the point at right angles to k, in Rashba's pattern. Their component along any one axis makes up at most 69% of their squared length, with each direction of k weighted by its splitting squared. By the same measure, Rashba's pattern makes up 96%."]}, "run_times": {"this_property": ["r²SCAN single point, 2 runs (12 atoms): 12 s (36 k-points) and 14 s (128 k-points) on 4 vCPUs (AMD EPYC).", "r²SCAN single point with band energies, 2 runs (12 atoms, 36 k-points): 11 s (bands at 4 k-points) and 29 s (bands at 57 k-points) on 4 vCPUs (AMD EPYC).", "r²SCAN+SOC single point with band energies (12 atoms, 36 k-points, with a search for the band edges over many further k-points): 41 s on 16 vCPUs (AMD EPYC).", "Together these used 15 vCPU-minutes."]}}